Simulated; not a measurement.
{"title": "Selective deposition: MoO₂Cl₂ [dichlorodioxomolybdenum] on a layer of the inhibitor SiMe₃(NMe₂) [(dimethylamino)trimethylsilane] on bare Ir(111)", "layer": {"each_molecule_binds_by": "SiMe₃(NMe₂) → SiC₅H₁₄N* + ½ H₂", "molecules_in_the_full_cell": 3, "molecules_per_nm2": 1.9, "note": "The layer is taken as given here, whether or not it would form and last at a process's temperature."}, "notation": "A star marks what is bound to the surface, and an inhibitor's group is written as its formula in square brackets.", "series": [{"series": "Selective deposition: MoO₂Cl₂ [dichlorodioxomolybdenum] on a layer of SiMe₃(NMe₂) [(dimethylamino)trimethylsilane] on each surface", "what_changes": "the surface"}, {"series": "Selective deposition: each precursor on a layer of SiMe₃(NMe₂) [(dimethylamino)trimethylsilane] on bare Ir(111)", "what_changes": "the precursor"}, {"series": "Selective deposition: MoO₂Cl₂ [dichlorodioxomolybdenum] on a layer of each inhibitor on bare Ir(111)", "what_changes": "the inhibitor"}], "method": {"slab": "The slab was cut from the bulk crystal, with 4 atomic layers. The lowest 2 are held at the bulk's places. Its pattern was then repeated in a wider cell. Learned potentials proposed the layer's packing. For this record DFT relaxed all but the 50 held atoms of the slab's 163 (Ir₁₀₀Si₃C₁₅H₄₂N₃), in a periodic cell of 13.55 by 13.55 Å at 120° (1.59 nm²) that is 27.5 Å high. Those atoms and that height are the full layer's.", "dft": "Plane-wave PAW DFT, with a cutoff of 570 eV (around which the plane waves fade out), a 2×2 mesh of k-points shifted from Γ by 0.5 and 0.5 of a step, Gaussian smearing of 0.2 eV and a dipole correction. Each gas is one molecule in a box, at the same cutoff. Structures were converged on r²SCAN+rVV10's own forces, to 0.05 eV/Å, or at worst 0.1, unless a doubt says otherwise, by our optimiser, in which a learned potential only chooses the next point. Each energy is then a single point with a search for lower electronic states, magnetic ones included. The values in optB88-vdW and rev-vdW-DF2 are such single points on r²SCAN+rVV10's structures, and not those methods' own minima or saddles.", "search": "The structures were proposed by the potential PET-MAD (PET-MAD-S 1.6, learned from r²SCAN without spin), with D3(BJ) added. For binding, the whole precursor was dropped on the layer from up to 32 starts, and the lowest were briefly annealed with the layer. A reaction's own start counts as bound too, unless the potential's way in to it has a hump that would hinder it. A lower start behind such a hump is noted, or listed as a reaction if it binds by over 1.8 eV. Each search's energies count from the lowest, in DFT, of a few forms of the layer alone, among them any lower one that it had itself made. These reactions were searched, unless a note says otherwise: the sort that is fastest on the clean face and up to two others, at the roomiest places that the layer leaves, and the likeliest of a few sorts of attack on the inhibitor. For each, the precursor was lowered into the layer from up to 32 starts, held with its bonds half made, and annealed. The lowest structures were climbed to saddles, or scanned along those bonds. Where the top was low, the precursor was also drawn back out by stages, to look for a higher point on its way in. DFT then converged the best path's top and its products, but didn't follow the path between them. A saddle has a negative curvature in DFT along the reacting bonds, and may have soft unstable motions besides. Where none was reached, the top is a structure that springs held, without the springs' energy, which can lie above or below the true saddle. Where the way in has a top too, the values are for the one whose free energy at 500 K is estimated to be higher, and each rate takes whichever is higher by its own method and temperature. A second learned potential also annealed some of the best structures, and its structure is used where DFT found that clearly lower. A lower pose or path, or another reaction altogether, may exist.", "states": "All of these are r²SCAN+rVV10's, unless a key names another method. An atom's number is its place in the cell, and a bonded neighbour is any atom within about 1.3 times the sum of the covalent radii, which at a saddle can be a mere contact. Energies count from the surface before the step, with any arriving gas far away. Atoms' moments are Hirshfeld's. The dipole is the whole cell's, and is positive where its positive end is on top. The room above a site is the mean distance to the inhibitors' nearest heavy atom from points 1.5, 3 and 4.5 Å above it, each counted up to 6 Å. Positions are those of the precursor and the atoms that hold it, with the vacuum along +z.", "rates": "Rates are by transition-state theory, from each named method's energies on r²SCAN+rVV10's structures, with a value for each temperature. The spread is the range of the methods' logarithms. rev-vdW-DF2 and optB88-vdW are close kin, so their agreement shows little. Gases are ideal, with their translation, rigid rotation, symmetry number and spin. Vibrations from the clean face are r²SCAN+rVV10's harmonic ones for the same sort of state without the inhibitor, so they leave out any entropy that crowding takes. Estimated vibrations come from a rule of ours, which turns a gas's rigid motions into soft vibrations and is fitted to calculated ones, so their prefactors are only typical ones. On 919 calculated states, most of them outside that fit, it misses the free energy's thermal part by 12% on average (about 13-fold in a rate at 280 °C), and by far more with bulky ligands, so it's shifted to match a like calculated state where there is one. Every site is taken to cover 0.2 nm², to match the calculated one, to ignore its neighbours and to trap each molecule that strikes it while it's empty. Desorption follows from that by detailed balance. “At once” marks a constant over kT/h, about 10¹³ s⁻¹, where this theory fails and no spread is given. A reaction's rate is how fast an unreacted site is converted for good, if that were its only reaction. A product can fall back until its by-product leaves, or until a further step uses it up, which is assumed to take a second. Only the time that a site spends unreacted is counted, so a rate can exceed that step's. The rate includes the wait for a molecule, so it can't exceed the collisions, and methods that all reach that limit may still differ on the barrier. Tunnelling, other conformers and a weakly bound molecule's free gliding are left out, so the spread isn't the whole error. These are single steps on an ideal face, and not rates of growth. An unbonded top on the way in has a loose molecule's estimate, plus 0.14 eV at 500 K, which is the mean excess of six such tops' own vibrations on oxides."}, "known_errors": ["This method's transition states missed our check against measurements: r²SCAN+rVV10 put 18 of 19, mostly of small molecules on silicon and metals, lower against the gas than experiments do, and was off by 0.38 eV on average (76% of their mean size, or 3.7 decades in a rate at 250 °C), and rev-vdW-DF2 by 0.30 eV (59%). A second check judged r²SCAN+rVV10's mean errors by pass marks that we fixed beforehand. Its measurements are mostly of small molecules, and its desorptions mostly of weakly bound ones, near 200 K. The 55 free-energy barriers to desorption from metals were 22% off, mostly too high, which passes, but is no better than guessing one value for all (rev-vdW-DF2 was 30% off, mostly too low, and misses). Without Au and Ag r²SCAN+rVV10's error is 32%, which would miss. The 31 on bare oxides and graphite were 18% off, which passes (rev-vdW-DF2 was 29% off, and misses). The 20 prefactors of desorption were 1.5 decades off, mostly too high, which only just passes, but is no better than guessing one value for all. The 16 free-energy barriers to a first reaction on metals were 26% off, mostly too low, which misses (rev-vdW-DF2 was 26% off, mostly too low, and misses). The 14 free-energy barriers to a layer's decomposition on metals were 51% off, mostly too high, which misses, and is no better than guessing one value for all (rev-vdW-DF2 was 50% off, and misses). The worst was four times too high, in a perfect layer that left its fragments no free site, and 3 more layers gave no value. The 10 chances that a precursor reacts at a collision were 4.2 decades off, too high in 8, which misses, and is no better than guessing one value for all (rev-vdW-DF2 was 4.0 decades off, too high in 8, and misses). About half of those references are our estimates from the dose that saturates a face, whereas the calculation is for its best site. The 12 chances that H₂ or CH₄ reacts at a collision with a metal were 1.6 decades off, too high in 12, which passes (rev-vdW-DF2 was 1.0 decades off, too high in 10, and passes). The 43 full layers' densities were 27% off, which misses. On metals the outcome was right for 42 of 43 molecules that react on heating, and 18 of 27 that leave whole, which misses. Another 5 of its slowest cases hadn't ended. No rate was checked for a precursor of Mo, Ru or Hf, on a native oxide, or for any precursor on a layer.", "The layer is one packing in a small periodic cell, on an ideal slab, and a missing molecule repeats in every cell. A real layer has a range of gaps, and boundaries and dirt, and can spread aside to make room. A co-reactant can also change it, as by hydrolysing a silane's remaining ligands. So these numbers don't say whether a real film grows. No barrier in a layer has been checked against a measurement.", "Forty cases on layers were searched again, from another seed and with twice the effort. In r²SCAN+rVV10, 76 bound states moved by 0.06 eV on average (5% of the binding), and three were lower by 0.2 to 0.9 eV. 126 reactions' tops moved by 0.15 eV (13% of their mean distance from the gas's level): 12 were lower by 0.2 to 1.3 eV, and 14 higher by 0.2 to 1.0. So the fastest rate at 250 °C moved over a hundredfold on 17 of 75 faces. Both searches share their potentials and their rules for sites, and can miss the same path.", "Outside the rates, energies are electronic ones, extrapolated to no smearing, with no zero-point, thermal or entropy terms and no spin–orbit coupling. They hold for this slab and coverage, and the slab's size wasn't varied for this case.", "These are calculated steps on ideal slabs, and no forecast of whether or where a film grows, even where the methods agree. A rule that we built on such steps called 22 of 50 published cases of selective deposition rightly (44%), where always saying “no selectivity” gets 25."], "on_the_full_layer": {"the_layer_alone": {"room_above_the_roomiest_site_Å": 2.9, "work_function_eV": 3.51, "dipole_e_Å": 1.88}, "binding": {"value": {"quantity": "adsorption energy of the whole precursor, which is negative where it binds", "eV": {"r²SCAN+rVV10": -1.01, "optB88-vdW": -0.8, "rev-vdW-DF2": -0.59}, "agreement": "The slab's 3 methods with dispersion agree on the sign, and span 0.42 eV, or 42% of r²SCAN+rVV10's value."}, "held_by": "bonding of its O to the face's Ir", "shortest_distances_Å": {"its O to the face's Ir": 2.03}, "height_of_its_Mo_above_the_undisturbed_layer's_highest_heavy_atom_Å": -1.1, "bader_charge_of_the_bound_molecule_e": -0.73}, "reactions": [{"sort": "scission of its Mo–Cl bond", "equation": "MoO₂Cl₂ → MoO₂Cl* + Cl*"}, {"sort": "an attack at the N that anchors the inhibitor, with a ligand going to the face's Ir", "equation": "[C₅H₁₄NSi]* + MoO₂Cl₂ → Cl* + [C₅H₁₄NSi]MoO₂Cl*", "outcome": "DFT converged a saddle. On the way in between the inhibitors, the potential found no hump that lay above both its own top of the reaction and a level 1.1 eV under the gas.", "doubts": ["Some of these results are doubtful; see the notes after them."], "values": [{"quantity": "energy of the saddle, from the layer and the gas apart", "eV": {"r²SCAN+rVV10": 0.21, "optB88-vdW": 0.12, "rev-vdW-DF2": 0.34}, "agreement": "The slab's 3 methods with dispersion agree on the sign, and span 0.22 eV, or 105% of r²SCAN+rVV10's value."}, {"quantity": "barrier, from the bound precursor to the saddle", "eV": {"r²SCAN+rVV10": 1.21, "optB88-vdW": 0.92, "rev-vdW-DF2": 0.94}, "agreement": "The slab's 3 methods with dispersion span 0.29 eV, or 24% of r²SCAN+rVV10's value."}, {"quantity": "reaction energy with all the products on the surface, from the layer and the gas apart", "eV": {"r²SCAN+rVV10": -0.18, "optB88-vdW": -0.1, "rev-vdW-DF2": 0.08}, "agreement": "The slab's 3 methods with dispersion disagree on the sign, and span 0.26 eV, or 144% of r²SCAN+rVV10's value."}], "states": [{"state": "the reaction's top", "energy_eV": 0.21, "lengths_Å": {"Mo164–N156": 2.23, "Mo164–Cl167": 3.03, "Cl167–Ir97": 3.7}, "height_of_its_Mo_above_the_undisturbed_layer's_highest_heavy_atom_Å": 0.2, "bonded_neighbours_Å": {"Ir97": "9 Ir at 2.64 to 2.75", "N156": "C157 1.49, C155 1.49, Si143 1.85, Mo164 2.23", "Mo164": "O166 1.69, O165 1.70, N156 2.23, Cl168 2.31", "Cl167": "Ir94 2.42"}, "bader_charges_e": {"Ir97": -0.04, "N156": -1.43, "Mo164": 2.32, "Cl167": -0.53}, "moments_muB": {"cell": 0.58, "Ir97": 0.0, "N156": 0.01, "Mo164": 0.46, "Cl167": 0.0}, "work_function_eV": 4.23, "dipole_e_Å": 1.25}, {"state": "the products on the surface", "energy_eV": -0.18, "lengths_Å": {"Mo164–N156": 2.16, "Mo164–Cl167": 5.63, "Cl167–Ir97": 4.63}, "height_of_its_Mo_above_the_undisturbed_layer's_highest_heavy_atom_Å": 0.4, "bonded_neighbours_Å": {"Ir97": "9 Ir at 2.64 to 2.73", "N156": "C155 1.49, C157 1.49, Si143 1.88, Mo164 2.16", "Mo164": "O166 1.71, O165 1.71, N156 2.16, Cl168 2.33", "Cl167": "Ir76 2.53, Ir90 2.54, Ir94 2.55"}, "bader_charges_e": {"Ir97": -0.05, "N156": -1.4, "Mo164": 2.24, "Cl167": -0.44}, "moments_muB": {"cell": 0.93, "Ir97": 0.0, "N156": 0.02, "Mo164": 0.72, "Cl167": 0.0}, "work_function_eV": 4.25, "dipole_e_Å": 1.23}], "notes_on_the_results": {"doubts": ["Its saddle wasn't followed down to the reactants and the products."]}}], "rates": {"celsius": [250, 400, 550], "gas_pressure_Pa": 10, "log10_collisions_with_a_site_per_second": [4.2, 4.2, 4.1], "the_whole_molecule": {"vibrations": "estimated", "entropy_of_adsorption_J_per_mol_K_at_400_C_and_1_bar": -191, "desorption": {"log10_prefactor_per_second_at_400_C": 17.9, "arrhenius_activation_energy_eV_at_400_C": {"r²SCAN+rVV10": 0.93, "optB88-vdW": 0.72}, "log10_rate_constant_per_second": {"r²SCAN+rVV10": [8.9, 10.9, 12.2], "rev-vdW-DF2": [12.9, "at once", "at once"], "optB88-vdW": [10.9, 12.5, "at once"], "spread": [4.0, null, null]}}, "log10_share_of_sites_taken_if_it_did_not_react": {"r²SCAN+rVV10": [-4.7, -6.8, -8.1], "rev-vdW-DF2": [-8.7, -9.9, -10.6], "optB88-vdW": [-6.7, -8.3, -9.4], "spread": [4.0, 3.1, 2.5]}}, "reactions": [{"equation": "MoO₂Cl₂ → MoO₂Cl* + Cl*"}, {"equation": "[C₅H₁₄NSi]* + MoO₂Cl₂ → Cl* + [C₅H₁₄NSi]MoO₂Cl*, where the inhibitor's group is in square brackets", "note": "By r²SCAN+rVV10 at 250 °C its product mostly falls back, so its rate rests on the assumed further step, and would be higher if that is quicker.", "vibrations": "estimated", "over_its_transition_state_from_the_bound_molecule": {"log10_prefactor_per_second_at_400_C": 13.2, "log10_rate_constant_per_second": {"r²SCAN+rVV10": [1.0, 3.7, 5.4], "rev-vdW-DF2": [3.7, 5.8, 7.1], "optB88-vdW": [3.8, 5.9, 7.2], "spread": [2.8, 2.2, 1.8]}}, "log10_rate_per_site_per_second_if_it_were_the_only_reaction": {"r²SCAN+rVV10": [-12.6, -12.8, -12.9], "rev-vdW-DF2": [-15.1, -14.7, -14.5], "optB88-vdW": [-13.4, -13.4, -13.4], "spread": [2.5, 1.9, 1.6]}}]}}, "on_the_layer_with_one_molecule_missing": {"the_layer_alone": {"room_above_the_roomiest_site_Å": 5.9, "work_function_eV": 3.91, "dipole_e_Å": 1.53}, "binding": {"value": {"quantity": "adsorption energy of the whole precursor, which is negative where it binds", "eV": {"r²SCAN+rVV10": -2.59, "optB88-vdW": -2.07, "rev-vdW-DF2": -2.04}, "agreement": "The slab's 3 methods with dispersion agree on the sign, and span 0.55 eV, or 21% of r²SCAN+rVV10's value."}, "held_by": "bonding of its Mo to the face's Ir, bonding of its O to the face's Ir and bonding of its Cl to the face's Ir", "shortest_distances_Å": {"its Cl to the face's Ir": 2.42, "its O to the face's Ir": 2.05, "its Mo to the face's Ir": 2.45}, "height_of_its_Mo_above_the_undisturbed_layer's_highest_heavy_atom_Å": -2.6, "bader_charge_of_the_bound_molecule_e": -0.66}, "reactions": [{"sort": "scission of its Mo–Cl bond", "equation": "MoO₂Cl₂ → MoO₂Cl* + Cl*", "outcome": "DFT converged a saddle, which in the learned potential leads from the whole precursor to the products. On the way in between the inhibitors, the potential found no hump that lay above both its own top of the reaction and a level 1.1 eV under the gas. That top lies below the bound precursor, so no barrier from there was found.", "values": [{"quantity": "energy of the saddle, from the layer and the gas apart", "eV": {"r²SCAN+rVV10": -2.62, "optB88-vdW": -2.08, "rev-vdW-DF2": -2.04}, "agreement": "The slab's 3 methods with dispersion agree on the sign, and span 0.58 eV, or 22% of r²SCAN+rVV10's value."}, {"quantity": "that top less the same reaction's on the clean face, each from its own reactants apart, in its own cell and at its own best site, which needn't be the same one", "eV": {"r²SCAN+rVV10": -0.21, "optB88-vdW": -0.27, "rev-vdW-DF2": -0.21}, "agreement": "The slab's 3 methods with dispersion agree on the sign, and span 0.06 eV, or 29% of r²SCAN+rVV10's value."}, {"quantity": "reaction energy with all the products on the surface, from the layer and the gas apart", "eV": {"r²SCAN+rVV10": -2.79, "optB88-vdW": -2.16, "rev-vdW-DF2": -2.17}, "agreement": "The slab's 3 methods with dispersion agree on the sign, and span 0.63 eV, or 23% of r²SCAN+rVV10's value."}], "states": [{"state": "the reaction's top", "energy_eV": -2.62, "lengths_Å": {"Mo143–Cl147": 3.58, "Mo143–Ir83": 2.44, "Cl147–Ir82": 2.37}, "height_of_its_Mo_above_the_undisturbed_layer's_highest_heavy_atom_Å": -2.7, "bonded_neighbours_Å": {"Ir82": "Cl147 2.37, 9 Ir at 2.69 to 2.77", "Ir83": "Mo143 2.44, 9 Ir at 2.64 to 2.85", "Mo143": "O145 1.76, O144 1.78, Cl146 2.29, Ir83 2.44, Ir87 2.77, Ir88 2.86", "Cl147": "Ir82 2.37"}, "bader_charges_e": {"Ir82": 0.1, "Ir83": -0.29, "Mo143": 2.02, "Cl147": -0.47}, "work_function_eV": 4.25, "dipole_e_Å": 1.23}, {"state": "the products on the surface", "energy_eV": -2.79, "lengths_Å": {"Mo143–Cl147": 4.43, "Mo143–Ir83": 2.43, "Cl147–Ir82": 2.51}, "height_of_its_Mo_above_the_undisturbed_layer's_highest_heavy_atom_Å": -2.7, "bonded_neighbours_Å": {"Ir82": "Cl147 2.51, 9 Ir at 2.64 to 2.75", "Ir83": "Mo143 2.43, 9 Ir at 2.64 to 2.85", "Mo143": "O145 1.76, O144 1.78, Cl146 2.29, Ir83 2.43, Ir87 2.76, Ir88 2.85", "Cl147": "Ir82 2.51, Ir100 2.52, Ir99 2.53"}, "bader_charges_e": {"Ir82": 0.03, "Ir83": -0.29, "Mo143": 2.01, "Cl147": -0.41}, "work_function_eV": 4.12, "dipole_e_Å": 1.34}], "positions_Å": {"the reaction's top": "Ir82 -2.75 10.93 12.60; Ir83 -1.41 13.34 12.66; Ir87 0.02 10.87 12.65; Ir88 1.39 13.34 12.64; Mo143 -0.40 12.62 14.76; O144 0.00 10.89 14.75; O145 1.16 13.45 14.78; Cl146 -1.63 13.35 16.54; Cl147 -3.22 10.42 14.87"}}], "not_searched": ["No further reaction was searched, since in the learned potential the precursor reacts freely with the face itself."], "rates": {"celsius": [250, 400, 550], "gas_pressure_Pa": 10, "log10_collisions_with_a_site_per_second": [4.2, 4.2, 4.1], "the_whole_molecule": {"vibrations": "estimated", "entropy_of_adsorption_J_per_mol_K_at_400_C_and_1_bar": -191, "desorption": {"log10_prefactor_per_second_at_400_C": 17.9, "arrhenius_activation_energy_eV_at_400_C": {"r²SCAN+rVV10": 2.52, "rev-vdW-DF2": 1.97, "optB88-vdW": 2.0}, "log10_rate_constant_per_second": {"r²SCAN+rVV10": [-6.4, -0.9, 2.5], "rev-vdW-DF2": [-1.0, 3.2, 5.9], "optB88-vdW": [-1.4, 3.0, 5.7], "spread": [5.4, 4.1, 3.4]}}, "log10_share_of_sites_taken_if_it_did_not_react": {"r²SCAN+rVV10": [0.0, 0.0, 0.0], "rev-vdW-DF2": [0.0, 0.0, -1.8], "optB88-vdW": [0.0, 0.0, -1.6], "spread": [0.0, 0.0, 1.8]}}, "reactions": [{"equation": "MoO₂Cl₂ → MoO₂Cl* + Cl*", "note": "By r²SCAN+rVV10 at 250 °C its product mostly falls back, so its rate rests on the assumed further step, and would be higher if that is quicker, as when its parts move apart on the metal or one of them desorbs.", "vibrations": "from the clean face and estimated", "over_its_transition_state_from_the_bound_molecule": {"log10_prefactor_per_second_at_400_C": 13.2, "arrhenius_activation_energy_eV_at_400_C": {"r²SCAN+rVV10": 0.03, "rev-vdW-DF2": 0.05, "optB88-vdW": 0.05}, "log10_rate_constant_per_second": {"r²SCAN+rVV10": [13.0, 13.0, 13.1], "rev-vdW-DF2": [12.7, 12.8, 12.9], "optB88-vdW": [12.8, 12.9, 12.9], "spread": [0.3, 0.2, 0.2]}}, "log10_reverse_rate_constant_per_second": {"r²SCAN+rVV10": [11.0, 11.4, 11.6], "rev-vdW-DF2": [11.4, 11.7, 11.8], "optB88-vdW": [11.8, 12.0, 12.1], "spread": [0.8, 0.6, 0.5]}, "log10_rate_of_first_reaching_its_product_per_site_per_second": {"r²SCAN+rVV10": [4.2, 4.2, 4.1], "rev-vdW-DF2": [4.2, 4.2, 4.1], "optB88-vdW": [4.2, 4.2, 4.1], "spread": [0.0, 0.0, 0.0]}, "log10_rate_per_site_per_second": {"r²SCAN+rVV10": [2.0, 1.6, 1.4], "rev-vdW-DF2": [1.3, 1.1, -0.7], "optB88-vdW": [0.9, 0.8, -0.7], "spread": [1.1, 0.8, 2.1]}}]}}, "run_times": ["annealing of the layer with the learned potential PET-MAD and D3(BJ), 2 runs (142 to 163 atoms): 230 to 664 s each on 16 vCPUs (AMD EPYC, Intel Xeon).", "search for the precursor's poses on the layer with the learned potential PET-MAD and D3(BJ), 2 runs (147 to 168 atoms): 446 to 514 s each on 16 vCPUs (Intel Xeon).", "search for the precursor's reaction in the layer with the learned potential PET-MAD and D3(BJ), 3 runs (147 to 168 atoms): 1,502 to 3,893 s each on 16 vCPUs (AMD EPYC, Intel Xeon).", "r²SCAN+rVV10 relaxation of a molecule in the DFT code, with the learned potential PET-MAD choosing the steps (5 atoms): 22 s on 8 vCPUs (AMD EPYC).", "r²SCAN+rVV10 single point of a molecule in the DFT code, with a search for lower electronic states (5 atoms): 30 s on 8 vCPUs (AMD EPYC).", "r²SCAN+rVV10 relaxation, with the learned potential PET-MAD choosing the steps, 12 runs (142 to 168 atoms): 133 to 2,612 s each on 16 vCPUs (AMD EPYC, Intel Xeon).", "anneals by molecular dynamics, and relaxations with a learned potential, and not DFT, 7 runs (147 to 168 atoms): 94 to 172 s each on one shared H100.", "r²SCAN+rVV10 single point, with a search for lower electronic states, 12 runs (142 to 168 atoms): 1,526 to 10,996 s each on 16 vCPUs (AMD EPYC, Intel Xeon).", "r²SCAN+rVV10 relaxation, with the learned potential PET-MAD choosing the steps, 2 runs (168 atoms): 694 to 1,079 s each on 32 vCPUs (AMD EPYC).", "r²SCAN+rVV10 single point, with a search for lower electronic states, 3 runs (168 atoms): 802 to 4,625 s each on 32 vCPUs (AMD EPYC, Intel Xeon).", "r²SCAN+rVV10 search for a saddle in the DFT code, with the learned potential PET-MAD choosing the steps, 5 runs (147 to 168 atoms): 437 to 4,453 s each on 16 vCPUs (AMD EPYC, Intel Xeon).", "r²SCAN+rVV10 held relaxation, with the learned potential PET-MAD choosing the steps (168 atoms): 801 s on 16 vCPUs (Intel Xeon).", "r²SCAN+rVV10 search for a saddle in the DFT code, with the learned potential PET-MAD choosing the steps (168 atoms): 2,715 s on 32 vCPUs (AMD EPYC).", "rev-vdW-DF2 single point, with a search for lower electronic states, 8 runs (142 to 168 atoms): 1,175 to 3,149 s each on 16 vCPUs (Intel Xeon).", "optB88-vdW single point, with a search for lower electronic states, 8 runs (142 to 168 atoms): 993 to 3,298 s each on 16 vCPUs (AMD EPYC, Intel Xeon).", "rev-vdW-DF2 single point of a molecule in the DFT code, with a search for lower electronic states (5 atoms): 27 s on 8 vCPUs (AMD EPYC).", "optB88-vdW single point of a molecule in the DFT code, with a search for lower electronic states (5 atoms): 28 s on 8 vCPUs (AMD EPYC).", "rev-vdW-DF2 single point, with a search for lower electronic states, 4 runs (168 atoms): 586 to 2,196 s each on 32 vCPUs (AMD EPYC, Intel Xeon).", "optB88-vdW single point, with a search for lower electronic states, 4 runs (168 atoms): 813 to 1,474 s each on 32 vCPUs (Intel Xeon)."]}